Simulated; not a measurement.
{"material": "La₀.₅Y₀.₅Al₀.₂₅Ga₀.₇₅O₃/KTa₀.₇₅Nb₀.₂₅O₃ on LaAl₀.₇₅Y₀.₂₅O₃(001)", "family": "junctions of perovskite oxides", "design": {"substrate": "LaAl0.75Y0.25O3", "face": "001", "first": "La0.5Y0.5Al0.25Ga0.75O3", "second": "KTa0.75Nb0.25O3"}, "junction": "La₀.₅Y₀.₅Al₀.₂₅Ga₀.₇₅O₃/KTa₀.₇₅Nb₀.₂₅O₃ on LaAl₀.₇₅Y₀.₂₅O₃(001)", "structure": "perovskite", "substrate": "LaAl₀.₇₅Y₀.₂₅O₃", "face": "(001)", "method": {"program": "dft", "version": "0.2.0 for most permittivities and relaxations of superlattices", "settings": "PAW at 520 eV. Each layer is relaxed in r²SCAN as a strained bulk crystal. Its band edges are those of a dielectric-dependent hybrid, which is PBE0 with its share of exact exchange set once to the inverse of the layer's electronic permittivity in r²SCAN. r²SCAN adds the shifts from a finer k-mesh and from spin–orbit coupling. The potentials at the atoms of an r²SCAN superlattice line up the two layers, whose middles are held while the interfaces relax, and the barriers are the mean of its two interfaces'."}, "check_against_measurements": {"summary": "The barrier for holes was compared with five measured junctions (Schafranek et al., 2011; Treske et al., 2015; Baniecki et al., 2017; Kim et al., 2019; Hoffmann et al., 2026), which are too few for a verdict. Two of the five are photoemission values that their authors think 0.3 and 0.4 eV too small, and two more junctions were left out since laboratories disagree. Its mean error was 0.58 eV in a value, more than the measured values' mean size of 0.34 eV, and 0.43 eV in a change between two junctions, which beats predicting no change (0.73 eV) only through one of the five. Two barriers calculated as 1.1 eV were measured as 0.16 and 0.30 eV, and one calculated as −0.54 eV as 0.15 eV. HSE06, which hadn't been chosen beforehand, did better on the same five, with 0.37 eV in a value and 0.16 eV in a change. The barrier for electrons did worse than predicting no change, with a mean error of 1.2 eV on six junctions, whose values were derived from valence offsets and gaps, or from tunnelling fits that their authors call underestimates (Kim et al., 2017 and 2019; Cho et al., 2021). Alloys and the gaps are unchecked.", "properties": {"barrier for holes": {"bar": "missed, with too few cases, an error in a change of 0.43 eV, against a bar of 0.35 and 0.73 for predicting no change, and an error in a value of 0.58 eV, against a bar of 0.17", "least_change_taken_as_resolved": "0.75 eV"}}, "failed": {"barrier for electrons": "an error in a change of 0.83 eV, against a bar of 0.13 and 0.27 for predicting no change"}}, "warnings": "An alloy is one small ordered cell, the interfaces are undoped, and the atoms don't vibrate. Whether a layer could be grown, or would relax its strain, separate or take another structure, is untested. Each bulk layer keeps a centre of inversion, so a ferroelectric is calculated unpolarised. The superlattice's free planes can polarise. In five junctions with a titanate, barring their moves in the plane changed the r²SCAN line-up by up to 0.05 eV. Relaxed in the DFT code's r²SCAN, eleven alloys' lattice constants lay from 0.1% below to 0.8% above the interpolated ones, so an alloy's strains can be out by that much. Two B cations in equal amounts are in rock-salt order, whose gap may be far from a random alloy's. The layers share an AO plane at one interface and a BO₂ plane at the other, and the barriers are the mean of the two. Those planes leave no charge even where the cations' valences differ, so any electron gas is left out.", "definitions": "The barrier for electrons is the second layer's conduction edge less the first's, and that for holes is the first's valence edge less the second's. Of the four methods, the last is the result, and the only one that the check against measurements speaks of. The substrate only sets the lattice in the plane. Strain is positive under tension, against a lattice that in an alloy is interpolated linearly between calculated ones.", "barriers_from_the_first_layer_into_the_second_eV": {"r²SCAN": {"electrons": -2.55, "holes": 0.166}, "HSE06": {"electrons": -2.564, "holes": 0.084}, "dielectric-dependent hybrid": {"electrons": -2.62, "holes": -0.109}, "that hybrid with spin–orbit coupling": {"electrons": -2.673, "holes": -0.109}}, "calculated_alignment": "straddling (type I)", "layers": [{"material": "La₀.₅Y₀.₅Al₀.₂₅Ga₀.₇₅O₃", "is_an_ordered_model_of_an_alloy": true, "strains_along_the_cell_vectors_in_the_plane_percent": [2.13, 2.13], "principal_strains_in_the_plane_percent": [2.13, 2.13], "strain_along_the_growth_percent": -1.62, "mean_bonds_A": {"Al–O": 1.939, "Ga–O": 2.0}, "mean_B_O_B_angles_degrees": {"in the plane": 153.9, "across the plane": 150.6}, "electronic_permittivity_r2scan": 4.33, "share_of_exact_exchange": 0.231, "orbitals_of_the_edges_r2scan": {"valence": {"O 2p": 0.939, "Ga 3d": 0.005, "La 5p": 0.014, "La 5d": 0.022, "La 4f": 0.007, "Y 4d": 0.006}, "conduction": {"O 2s": 0.277, "O 2p": 0.121, "Al 3s": 0.041, "Ga 4s": 0.395, "La 5s": 0.009, "La 6s": 0.076, "La 4f": 0.012, "Y 5s": 0.055, "Y 4d": 0.006}}, "gap_eV": {"r²SCAN": 4.769, "HSE06": 5.79, "dielectric-dependent hybrid": 6.335, "that hybrid with spin–orbit coupling": 6.334}, "structure_before_relaxing_A": {"symbols": ["O", "O", "O", "O", "O", "O", "O", "O", "O", "O", "O", "O", "Al", "Ga", "Ga", "Ga", "La", "Y", "La", "Y"], "cell": [[5.522, 0.0, 0.0], [0.0, 5.522, 0.0], [0.0, 0.0, 7.550058]], "positions": [[1.24245, 1.51855, -0.188768], [4.00345, 1.24245, 0.188768], [1.51855, 4.27955, -0.188768], [4.27955, 4.00345, 0.188768], [0.276076, 0.0, 1.887514], [2.484924, 2.761, 1.887514], [1.24245, 1.51855, 3.963796], [4.00345, 1.24245, 3.586261], [1.51855, 4.27955, 3.963796], [4.27955, 4.00345, 3.586261], [-0.276076, 0.0, 5.662543], [3.037076, 2.761, 5.662543], [0.0, 0.0, 0.0], [2.761, 2.761, 0.0], [0.0, 0.0, 3.775029], [2.761, 2.761, 3.775029], [2.761, 0.0, 1.887514], [0.0, 2.761, 1.887514], [2.761, 0.0, 5.662543], [0.0, 2.761, 5.662543]]}, "structure_after_relaxing_A": {"symbols": ["O", "O", "O", "O", "O", "O", "O", "O", "O", "O", "O", "O", "Al", "Ga", "Ga", "Ga", "La", "Y", "La", "Y"], "cell": [[5.522, 0.0, 0.0], [0.0, 5.522, 0.0], [0.017905, -0.005655, 7.522282]], "positions": [[1.139287, 1.58666, 7.166354], [4.004195, 1.177696, 0.303], [1.53571, 4.33865, 7.219282], [4.400618, 3.929686, 0.355928], [0.409299, 0.191195, 1.837374], [2.228577, 2.801453, 1.871064], [1.134683, 1.635473, 4.123747], [3.955784, 1.181085, 3.443676], [1.584121, 4.33526, 4.078606], [4.405222, 3.880872, 3.398535], [5.130606, -0.196849, 5.684908], [3.311328, 2.714892, 5.651218], [0.0, -0.0, -0.0], [2.761, 2.761, -0.0], [0.008953, -0.002827, 3.761141], [2.769953, 2.758173, 3.761141], [2.796389, -0.207937, 1.870044], [-0.053184, 2.478923, 1.863129], [2.743516, 0.202282, 5.652238], [0.071089, 3.037422, 5.659153]]}}, {"material": "KTa₀.₇₅Nb₀.₂₅O₃", "is_an_ordered_model_of_an_alloy": true, "strains_along_the_cell_vectors_in_the_plane_percent": [-2.18, -2.18], "principal_strains_in_the_plane_percent": [-2.18, -2.18], "strain_along_the_growth_percent": 0.84, "mean_bonds_A": {"Ta–O": 1.972, "Nb–O": 1.973}, "mean_B_O_B_angles_degrees": {"in the plane": 180.0, "across the plane": 180.0}, "electronic_permittivity_r2scan": 5.04, "share_of_exact_exchange": 0.198, "orbitals_of_the_edges_r2scan": {"valence": {"O 2p": 0.999}, "conduction": {"Ta 5d": 0.446, "Nb 4d": 0.549}}, "gap_eV": {"r²SCAN": 2.384, "HSE06": 3.309, "dielectric-dependent hybrid": 3.606, "that hybrid with spin–orbit coupling": 3.552}, "structure_before_relaxing_A": {"symbols": ["O", "O", "O", "O", "O", "O", "O", "O", "O", "O", "O", "O", "Ta", "Ta", "Ta", "Nb", "K", "K", "K", "K"], "cell": [[5.522, 0.0, 0.0], [0.0, 5.522, 0.0], [0.0, 0.0, 8.08922]], "positions": [[1.24245, 1.51855, -0.202236], [4.00345, 1.24245, 0.202236], [1.51855, 4.27955, -0.202236], [4.27955, 4.00345, 0.202236], [0.276092, 0.0, 2.022305], [2.484908, 2.761, 2.022305], [1.24245, 1.51855, 4.246847], [4.00345, 1.24245, 3.842374], [1.51855, 4.27955, 4.246847], [4.27955, 4.00345, 3.842374], [-0.276092, 0.0, 6.066915], [3.037092, 2.761, 6.066915], [0.0, 0.0, 0.0], [2.761, 2.761, 0.0], [0.0, 0.0, 4.04461], [2.761, 2.761, 4.04461], [2.761, 0.0, 2.022305], [0.0, 2.761, 2.022305], [2.761, 0.0, 6.066915], [0.0, 2.761, 6.066915]]}, "structure_after_relaxing_A": {"symbols": ["O", "O", "O", "O", "O", "O", "O", "O", "O", "O", "O", "O", "Ta", "Ta", "Ta", "Nb", "K", "K", "K", "K"], "cell": [[5.522, 0.0, 0.0], [0.0, 5.522, 0.0], [-5e-06, 1.2e-05, 8.050366]], "positions": [[1.379596, 1.380357, 8.05036], [4.141656, 1.379601, 5e-06], [1.380339, 4.142411, 8.050361], [4.142399, 4.141655, 6e-06], [2e-06, 9e-06, 2.014242], [2.76098, 2.76101, 2.008932], [1.380388, 1.381266, 4.025187], [4.140736, 1.380395, 4.025174], [1.38126, 4.141617, 4.025192], [4.141607, 4.140746, 4.025179], [5.521993, 3e-06, 6.036124], [2.761015, 2.761001, 6.041434], [0.0, -0.0, -0.0], [2.761, 2.761, -0.0], [-2e-06, 6e-06, 4.025183], [2.760998, 2.761006, 4.025183], [2.760986, 0.0, 2.015077], [-8e-06, 2.761001, 2.015078], [2.761009, 1.2e-05, 6.035289], [3e-06, 2.761011, 6.035288]]}}], "superlattice": {"thicknesses_A": {"KTa₀.₇₅Nb₀.₂₅O₃": 22.1, "La₀.₅Y₀.₅Al₀.₂₅Ga₀.₇₅O₃": 24.4}, "atoms_held": [1, 3, 6, 8, 11, 14, 17, 20, 23, 26, 29, 31, 34, 36, 39, 42, 45, 48, 51, 53, 56, 59, 63, 66, 70, 73, 76, 79, 82, 85, 89, 92, 95, 98, 102, 105, 108, 111, 115, 118], "structure_before_relaxing_A": {"symbols": ["O", "O", "O", "O", "O", "O", "O", "O", "O", "O", "O", "O", "O", "O", "O", "O", "O", "O", "O", "O", "O", "O", "O", "O", "O", "O", "O", "O", "O", "O", "O", "O", "O", "Ta", "Ta", "Ta", "Ta", "Ta", "Ta", "Ta", "Ta", "Nb", "Nb", "Nb", "K", "K", "K", "K", "K", "K", "K", "K", "K", "K", "K", "O", "O", "O", "O", "O", "O", "O", "O", "O", "O", "O", "O", "O", "O", "O", "O", "O", "O", "O", "O", "O", "O", "O", "O", "O", "O", "O", "O", "O", "O", "O", "O", "O", "O", "O", "O", "O", "O", "O", "Al", "Al", "Al", "Ga", "Ga", "Ga", "Ga", "Ga", "Ga", "Ga", "Ga", "Ga", "Ga", "La", "La", "La", "Y", "Y", "Y", "La", "La", "La", "La", "Y", "Y", "Y"], "cell": [[5.522, 0.0, 0.0], [0.0, 5.522, 0.0], [0.058178, -0.018346, 46.585923]], "positions": [[1.437778, 1.361999, 46.585917], [1.379596, 1.380357, 8.05036], [1.379591, 1.380369, 16.100726], [4.141651, 1.379613, 8.050371], [4.141646, 1.379625, 16.100737], [1.438521, 4.124053, 46.585918], [1.380339, 4.142411, 8.050361], [1.380334, 4.142423, 16.100727], [4.142394, 4.141667, 8.050372], [4.142389, 4.141679, 16.100738], [5.522002, 9e-06, 2.014242], [5.521997, 2.1e-05, 10.064608], [5.521992, 3.3e-05, 18.114974], [2.76098, 2.76101, 2.008932], [2.760975, 2.761022, 10.059298], [2.76097, 2.761034, 18.109664], [1.380388, 1.381266, 4.025187], [1.380383, 1.381278, 12.075553], [1.380378, 1.38129, 20.125919], [4.140736, 1.380395, 4.025174], [4.140731, 1.380407, 12.07554], [4.140726, 1.380419, 20.125906], [1.38126, 4.141617, 4.025192], [1.381255, 4.141629, 12.075558], [1.38125, 4.141641, 20.125924], [4.141607, 4.140746, 4.025179], [4.141602, 4.140758, 12.075545], [4.141597, 4.14077, 20.125911], [5.521993, 3e-06, 6.036124], [5.521988, 1.5e-05, 14.08649], [2.761015, 2.761001, 6.041434], [2.76101, 2.761013, 14.0918], [2.761005, 2.761025, 22.142166], [-0.0, 0.0, 0.0], [5.521995, 1.2e-05, 8.050366], [5.52199, 2.4e-05, 16.100732], [2.760995, 2.761012, 8.050366], [2.76099, 2.761024, 16.100732], [5.521998, 6e-06, 4.025183], [5.521993, 1.8e-05, 12.075549], [5.521988, 3e-05, 20.125915], [2.760998, 2.761006, 4.025183], [2.760993, 2.761018, 12.075549], [2.760988, 2.76103, 20.125915], [2.760986, 0.0, 2.015077], [2.760981, 1.2e-05, 10.065443], [2.760976, 2.4e-05, 18.115809], [5.521992, 2.761001, 2.015078], [5.521987, 2.761013, 10.065444], [5.521982, 2.761025, 18.11581], [2.761009, 1.2e-05, 6.035289], [2.761004, 2.4e-05, 14.085655], [5.522003, 2.761011, 6.035288], [5.521998, 2.761023, 14.085654], [5.521993, 2.761035, 22.13602], [1.125844, 1.590934, 23.663149], [1.143749, 1.585279, 31.185431], [1.161654, 1.579624, 38.707713], [4.008657, 1.176315, 24.322077], [4.026562, 1.17066, 31.844359], [4.044467, 1.165005, 39.366641], [4.004195, 1.177696, 0.303], [1.522267, 4.342924, 23.716077], [1.540172, 4.337269, 31.238359], [1.558077, 4.331614, 38.760641], [4.40508, 3.928305, 24.375005], [4.422985, 3.92265, 31.897287], [4.44089, 3.916995, 39.419569], [4.400618, 3.929686, 0.355928], [0.413761, 0.189814, 25.856451], [0.431666, 0.184159, 33.378733], [0.449571, 0.178504, 40.901015], [2.233039, 2.800072, 25.890141], [2.250944, 2.794417, 33.412423], [2.268849, 2.788762, 40.934705], [1.139145, 1.634092, 28.142824], [1.15705, 1.628437, 35.665106], [1.174955, 1.622782, 43.187388], [3.960246, 1.179704, 27.462753], [3.978151, 1.174049, 34.985035], [3.996056, 1.168394, 42.507317], [1.588583, 4.333879, 28.097683], [1.606488, 4.328224, 35.619965], [1.624393, 4.322569, 43.142247], [4.409684, 3.879491, 27.417612], [4.427589, 3.873836, 34.939894], [4.445494, 3.868181, 42.462176], [5.117163, 5.329425, 22.181703], [5.135068, 5.32377, 29.703985], [5.152973, 5.318115, 37.226267], [5.170878, 5.31246, 44.748549], [3.31579, 2.713511, 29.670295], [3.333695, 2.707856, 37.192577], [3.3516, 2.702201, 44.714859], [5.526462, -0.001381, 24.019077], [5.544367, -0.007036, 31.541359], [5.562272, -0.012691, 39.063641], [2.765462, 2.759619, 24.019077], [2.783367, 2.753964, 31.541359], [2.801272, 2.748309, 39.063641], [2.761, 2.761, 0.0], [5.535415, -0.004208, 27.780218], [5.55332, -0.009863, 35.3025], [5.571225, -0.015518, 42.824782], [2.774415, 2.756792, 27.780218], [2.79232, 2.751137, 35.3025], [2.810225, 2.745482, 42.824782], [2.800851, 5.312682, 25.889121], [2.818756, 5.307027, 33.411403], [2.836661, 5.301372, 40.933685], [5.473278, 2.477542, 25.882206], [5.491183, 2.471887, 33.404488], [5.509088, 2.466232, 40.92677], [2.730073, 0.206556, 22.149033], [2.747978, 0.200901, 29.671315], [2.765883, 0.195246, 37.193597], [2.783788, 0.189591, 44.715879], [0.075551, 3.036041, 29.67823], [0.093456, 3.030386, 37.200512], [0.111361, 3.024731, 44.722794]]}, "structure_after_relaxing_A": {"symbols": ["O", "O", "O", "O", "O", "O", "O", "O", "O", "O", "O", "O", "O", "O", "O", "O", "O", "O", "O", "O", "O", "O", "O", "O", "O", "O", "O", "O", "O", "O", "O", "O", "O", "Ta", "Ta", "Ta", "Ta", "Ta", "Ta", "Ta", "Ta", "Nb", "Nb", "Nb", "K", "K", "K", "K", "K", "K", "K", "K", "K", "K", "K", "O", "O", "O", "O", "O", "O", "O", "O", "O", "O", "O", "O", "O", "O", "O", "O", "O", "O", "O", "O", "O", "O", "O", "O", "O", "O", "O", "O", "O", "O", "O", "O", "O", "O", "O", "O", "O", "O", "O", "Al", "Al", "Al", "Ga", "Ga", "Ga", "Ga", "Ga", "Ga", "Ga", "Ga", "Ga", "Ga", "La", "La", "La", "Y", "Y", "Y", "La", "La", "La", "La", "Y", "Y", "Y"], "cell": [[5.522, 0.0, 0.0], [0.0, 5.522, 0.0], [0.058178, -0.018346, 46.585923]], "positions": [[1.287691, 1.504524, 46.248795], [1.379596, 1.380357, 8.05036], [1.385815, 1.370058, 16.080637], [4.141651, 1.379613, 8.050371], [4.146788, 1.378612, 16.112381], [1.496531, 4.21491, 46.299394], [1.380339, 4.142411, 8.050361], [1.376182, 4.131472, 16.085508], [4.142394, 4.141667, 8.050372], [4.140089, 4.139306, 16.108664], [5.649815, 0.024789, 2.027496], [5.521997, 2.1e-05, 10.064608], [5.565849, -0.004307, 18.110607], [2.653721, 2.765618, 2.046502], [2.760975, 2.761022, 10.059298], [2.717535, 2.756108, 18.101409], [1.37823, 1.3765, 4.082351], [1.380383, 1.381278, 12.075553], [1.280558, 1.469363, 20.204024], [4.149542, 1.379116, 3.99774], [4.140731, 1.380407, 12.07554], [3.975917, 1.190997, 20.091528], [1.373938, 4.149524, 4.076542], [1.381255, 4.141629, 12.075558], [1.560724, 4.309234, 20.255643], [4.148181, 4.152644, 3.99264], [4.141602, 4.140758, 12.075545], [4.291122, 3.989358, 20.031523], [5.501421, 0.001554, 6.049922], [5.521988, 1.5e-05, 14.08649], [2.776831, 2.76408, 6.060239], [2.76101, 2.761013, 14.0918], [2.919771, 2.748302, 22.041427], [-0.060018, 0.038957, 0.128763], [5.521995, 1.2e-05, 8.050366], [5.526452, -0.006492, 16.095122], [2.760995, 2.761012, 8.050366], [2.759835, 2.754902, 16.085936], [5.526943, 0.002855, 4.102004], [5.521993, 1.8e-05, 12.075549], [5.51583, -0.003031, 20.133851], [2.749978, 2.761327, 3.963381], [2.760993, 2.761018, 12.075549], [2.784285, 2.765707, 20.117296], [2.766564, -0.013911, 2.050839], [2.760981, 1.2e-05, 10.065443], [2.762657, -0.013265, 18.0762], [5.506144, 2.768358, 2.028736], [5.521987, 2.761013, 10.065444], [5.528117, 2.740472, 18.078092], [2.762211, 0.000988, 6.045006], [2.761004, 2.4e-05, 14.085655], [5.519181, 2.762948, 6.043974], [5.521998, 2.761023, 14.085654], [5.544632, 2.762445, 22.229055], [1.446921, 1.286707, 23.836757], [1.143749, 1.585279, 31.185431], [1.161734, 1.579702, 38.702946], [4.16413, 1.299787, 24.251876], [4.026562, 1.17066, 31.844359], [4.049033, 1.16785, 39.358707], [4.014831, 1.282231, 0.102804], [1.498276, 4.249988, 23.856144], [1.540172, 4.337269, 31.238359], [1.555316, 4.327335, 38.756989], [4.249892, 4.100869, 24.304154], [4.422985, 3.92265, 31.897287], [4.438953, 3.919698, 39.412692], [4.245172, 4.056687, 0.095561], [0.361182, 0.17571, 25.903563], [0.431666, 0.184159, 33.378733], [0.454104, 0.180133, 40.871745], [2.264359, 2.77494, 25.93311], [2.250944, 2.794417, 33.412423], [2.273211, 2.783597, 40.919541], [1.129357, 1.648304, 28.145931], [1.15705, 1.628437, 35.665106], [1.155787, 1.629307, 43.159664], [3.954396, 1.182066, 27.49246], [3.978151, 1.174049, 34.985035], [3.983366, 1.146179, 42.495597], [1.603265, 4.352322, 28.098051], [1.606488, 4.328224, 35.619965], [1.6374, 4.336137, 43.101627], [4.43256, 3.863589, 27.427625], [4.427589, 3.873836, 34.939894], [4.473496, 3.844898, 42.454822], [5.327653, 5.48947, 22.08714], [5.133601, 5.322645, 29.711933], [5.152973, 5.318115, 37.226267], [5.225669, 5.345282, 44.657465], [3.316425, 2.721562, 29.680685], [3.333695, 2.707856, 37.192577], [3.300838, 2.710988, 44.665739], [5.586336, -0.049409, 24.05366], [5.544367, -0.007036, 31.541359], [5.563581, -0.011325, 39.045941], [2.755692, 2.73579, 24.053742], [2.783367, 2.753964, 31.541359], [2.801508, 2.745865, 39.051674], [2.763564, 2.806802, 0.072123], [5.524112, 0.000527, 27.797953], [5.55332, -0.009863, 35.3025], [5.586591, -0.018515, 42.758629], [2.788421, 2.779147, 27.794283], [2.79232, 2.751137, 35.3025], [2.794211, 2.731392, 42.805606], [2.773857, 5.391423, 25.881626], [2.818756, 5.307027, 33.411403], [2.842655, 5.292164, 40.916009], [5.495553, 2.502685, 25.894214], [5.491183, 2.471887, 33.404488], [5.51171, 2.46642, 40.896962], [2.784407, 0.025504, 22.322864], [2.744606, 0.211186, 29.669325], [2.765883, 0.195246, 37.193597], [2.795493, 0.156108, 44.706804], [0.076744, 3.038695, 29.673163], [0.093456, 3.030386, 37.200512], [0.049966, 3.00169, 44.65463]]}}, "run_times": ["r²SCAN relaxation of a strained layer in the DFT code, 4 runs (20 atoms): 23 to 65 s each on 16 vCPUs (AMD EPYC, Intel Xeon).", "r²SCAN bands and permittivity of a strained layer in the DFT code, 2 runs (20 atoms): 58 to 226 s each on 16 vCPUs (AMD EPYC, Intel Xeon).", "r²SCAN, HSE06, dielectric-dependent hybrid and spin–orbit levels of a strained layer in the DFT code, 2 runs (20 atoms): 54 to 105 s each on 16 vCPUs (AMD EPYC).", "r²SCAN relaxation of the superlattice (120 atoms): 282 s on 16 vCPUs (Intel Xeon)."]}